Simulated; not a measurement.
{"formula": "FeNi5", "space_group": "Amm2", "property": "orbital make-up of the electronic states", "method": {"name": "r²SCAN, with Löwdin's projections of the states", "program": "our DFT code", "known_error": "In our tests on 61 crystals, our DFT code and VASP agreed within 0.05 eV on a centre and 1 point on a share nine times in ten, but another choice of orbitals often changes a share by 10 to 60% of itself, and typically moves a centre by 0.1 eV, or by 0.3 for an early metal's d and 0.7 for a metal's p."}, "notes": ["Our DFT code projects the states on free atoms' orbitals, made orthogonal by Löwdin's method, and our own script averages over energy, so counts and shares are approximate.", "A shell's centre is the mean energy of the middle 80% of its filled states, over all its element's atoms, and its marks are the means around their 10% and 90% points. Its count includes its share of the bonds, so a formally empty shell has one too.", "Energies are from the Fermi level, and states are counted down to −12 eV. A shell may have gaps between its marks, so its centre is a mean and needn't be a level. Weight in a distant band can pull a mark far out, and the centre too.", "Densities of states are of both spins, and are converged to about 5%, except beside narrow peaks and in dips. Those at the Fermi level are averaged over about 0.1 eV, so beside a steep edge they take in its tail.", "The rest of the states lies in shells that aren't named, such as most elements' outer s, or in no orbital, as between the atoms. Most metals' empty p shells aren't projected on, so their neighbours' counts and shares take in part of that weight.", "The remaining notes are on the crystal's structure and ground state.", "r²SCAN puts the magnetic metals Cr, Fe and Co too low in energy beside many of their compounds, so one that has been made can seem unstable, most of all where that element is among its competing phases.", "r²SCAN can give a metal moments that are too large, or that the real one lacks, and can choose the wrong order."], "caution": "The crystal's structure or ground state is in some doubt; see the notes after the results.", "structure": {"cell": {"a": 4.032, "b": 2.483, "c": 12.86}, "sites": [["Fe", "2a", 0, 0, 0], ["Ni", "2a", 0, 0, 0.3319], ["Ni", "2a", 0, 0, 0.6662], ["Ni", "2b", 0.5, 0, 0.1122], ["Ni", "2b", 0.5, 0, 0.4424], ["Ni", "2b", 0.5, 0, 0.7779]], "relaxed_in": "r²SCAN", "starting_structure": "a calculated one from the Alexandria database"}, "values": {"filled_shells": {"Fe 3d": {"electrons_per_atom": 6.6, "centre_eV": -3.33, "lower_mark_eV": -5.3, "upper_mark_eV": -1.1}, "Ni 3d": {"electrons_per_atom": 8.8, "centre_eV": -2.38, "lower_mark_eV": -4.4, "upper_mark_eV": -0.8}}, "states_at_the_fermi_level_per_eV_per_atom": 1.05, "mean_states_per_eV_per_atom_in_ranges_from_the_fermi_level": {"−1.5 to 0 eV": 1.66, "−0.3 to 0 eV": 0.95, "0 to 0.3 eV": 1.12, "0 to 1.5 eV": 0.79}, "shares_at_the_fermi_level_percent": {"Ni 3d": 85, "Fe 3d": 7, "the rest": 9}, "states_at_the_fermi_level_per_eV_per_atom_of_its_element": {"Fe 3d": 0.42, "Ni 3d": 1.07}}, "ground_state": {"method": "r²SCAN", "program": "our DFT code", "energy_above_hull_meV_per_atom": 63, "magnetic_order": "ferromagnetic"}, "notes_on_the_results": {"notes": ["Within 1.5 eV of the Fermi level the density of states, per eV and atom and averaged over about 0.1 eV, is highest (3.37) at −1.20 eV. It stays above half of that from −2.33 to −0.98 eV, which reaches beyond those 1.5 eV. Within 1.5 eV of the Fermi level it is lowest (0.48) at the upper end of that range.", "The remaining notes are on the crystal's structure and ground state.", "Another structure of this formula, one from Alexandria in space group Cmmm, lies 60 meV per atom below the crystal."]}, "run_times": {"this_property": ["Our DFT code, r²SCAN single point with density of states (6 atoms, 1,764 k-points, 11,664-point k-mesh for the density of states, spin-polarised): 2.6 min on 16 vCPUs (AMD EPYC)."]}}